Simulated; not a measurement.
{"formula": "AlN", "crystal": "AlN", "space_group": "P6_3mc", "property": "how much a point defect lowers the lattice thermal conductivity", "of": {"defect": "P on N's site", "site": "2b (0.3333, 0.6667, 0.3833)", "charge": 0, "unpaired_electrons": 0, "guest's_distance_from_that_site_in_r²SCAN_Å": 0.03, "masses_amu": {"P": 31.0, "N": 14.0}, "1e20_per_cm3_as_percent_of_the_atoms": 0.1}, "series": ["Defects on N's site in AlN, at a charge of 0, as scatterers of heat", "P on N's site in AlN, at each charge, as a scatterer of heat", "P on N's site in different crystals, at a charge of 0, as a scatterer of heat"], "method": {"programs": "VASP 6.6.1 for the forces, phono3py 4.13 for three-phonon scattering and the Boltzmann equation, FourPhonon 1.3 for four-phonon scattering, and our own scripts for the sum over the three lowest branches, isotope scattering (by Tamura's formula), relaxations, force constants and T-matrix", "steps": ["The defect's spin and starting structure were taken from a separate search of ours in VASP, among several structures. By that search's energies in r²SCAN, set against HSE06's band edges, this is its stable charge for Fermi levels from 1.15 to 5.6 eV above the valence-band top, in a gap of 5.6 eV.", "It was relaxed in r²SCAN in supercells of 72 and 192 sites, and from r²SCAN's structure in HSE06 and in PBEsol in 72, each at that method's own lattice constants. Since one k-point can distort a defect in the small supercell, r²SCAN relaxed it there with 3 symmetric ones, and the force that one alone then leaves was taken out of the other two methods' relaxations. Its distances and stretching constants are given for the large supercell in r²SCAN, and for the small one in the other two.", "In each of those, force constants were calculated for the guest and its first neighbours, and for any far-moved or spin-bearing atoms and their neighbours, by moves of ±0.02 Å, with symmetry used for equivalent atoms. In r²SCAN's small supercell that was done for the nearest 18 atoms, out to about the second neighbours, and every method takes the outer ones' part from there. HSE06 and PBEsol take the change from the small supercell to the large one from r²SCAN. Further out, to about 9 Å, the change in the force constants comes from the defect's strain and the pure crystal's third-order constants.", "Each phonon's rate of scattering is the T-matrix's, which holds to all orders for one defect in an endless crystal (after Mingo and others, 2010). It's averaged over the defect's orientations, multiplied by the concentration, and added to the phonon's other rates. A rate that is given for a frequency is a weighted mean over the phonons within about 12% of it, each scaled to it as the fourth power (or within about 20% and as the square, for the pure crystal's). So near a sharp resonance it can be far from the rate at that very frequency. Mass and bonds interfere, so their separate parts don't add up to the whole. A resonance here is a frequency at which one scattering channel's phase shift rises through an odd multiple of π/2, where that channel scatters as strongly as it can. It may be sharp or very broad, and is counted only if the shift goes on by at least 0.1π before it falls back. The shifts are found with the crystal's spectrum smoothed over about 0.2% of its highest frequency, so a resonance that needs a sharper feature of that spectrum, such as a flat band's edge, isn't counted. In 200 tests on coarser grids of frequencies and wavevectors, 96% gave the same result within 3%. In the others the lowest resonance moved by up to 60%, or was found on only one grid.", "The pure crystal was relaxed in each method, at 0 K and with no thermal expansion. HSE06's was relaxed in r²SCAN with the hybrid's change in the forces and stress added, as found in a supercell of 72 atoms.", "Its harmonic force constants come from moving each atom by ±0.02 Å, in r²SCAN in a supercell of 192 atoms. HSE06's and PBEsol's are those, plus the method's own difference from r²SCAN in 72 atoms. Each supercell has one k-point, away from Γ, and a cutoff of 420 eV. The dipoles' long-range part has VASP's Born charges in PBEsol, and the electronic permittivity in r²SCAN from our DFT code. It's multiplied by 1.01 in HSE06 and 0.92 in PBEsol, as fitted to their distant force constants.", "Its third- and fourth-order constants were fitted to the forces in small, randomly shaken supercells, in r²SCAN and in PBEsol. HSE06 has no fit of its own. It takes r²SCAN's, with the third order multiplied by 0.99, the ratio of the two methods' cubic forces in one shaken supercell.", "The conductivity is the lattice's alone, with three-phonon, four-phonon and natural isotope scattering, and is a mean over directions unless one is named. Relaxation times were summed over a mesh of 10,625 wavevectors, except in the three lowest branches, which our own script summed over 6,000 distinct ones that crowd towards Γ. There the three- and four-phonon rates are interpolated, with the three-phonon ones near Γ calculated on meshes two and four times as fine. For longer waves than were calculated, both are taken to fall as the square of the frequency. What the full solution of the Boltzmann equation adds to the relaxation times' result was taken from a mesh of 2,025 wavevectors, and the tunnelling between branches was added."], "known_error": "This method missed our pass mark against measurements at 300 K. For 11 impurities that give few free carriers, r²SCAN's added thermal resistivity is typically off by a factor of 1.6, either way, where the mark was 1.5. The worst three are off by 2.5 to 3, and the conductivity itself typically by 22%. Of 21 pairs of their samples that differ clearly, 15 are in the right order. A twelfth impurity gave no result. The change in the force constants is cut off beyond the nearest atoms, in every method alike. Against r²SCAN's own forces for a frozen sound wave, on ten dopants, that put the bonds' part of the scattering off by about 10% in the middle of the acoustic band, and by a typical factor of 1.5 (2.7 at worst) at the lowest frequencies tested, either way. Against published calculations of 12 defects, r²SCAN's added resistivity is within 40% for nine. For three shallow dopants it's about two to four times smaller than theirs, which we haven't explained."}, "results": {"r²SCAN": {"mean_conductivity_at_300_K_W_per_m_K": {"pure": 339, "1e17 per cm³": 338, "1e18 per cm³": 333, "1e19 per cm³": 295, "1e20 per cm³": 183, "1e21 per cm³": 75.1}, "defects_per_cm3_that_lower_it_by": {"a tenth": 7.1e+18, "half": 1.3e+20}, "with_1e20_defects_per_cm3": {"fall_at_300_K_percent": 46, "added_thermal_resistivity_at_300_K_m_K_per_kW": 2.5, "conductivity_at_300_K_with_part_of_the_scattering_W_per_m_K": {"the change of mass alone": 287, "the change of the bonds alone": 208}, "other_conductivities_W_per_m_K": {"across c, at 300 K": {"pure": 347, "with_defects": 185}, "along c, at 300 K": {"pure": 324, "with_defects": 179}, "at 200 K": {"pure": 724, "with_defects": 287}, "at 400 K": {"pure": 219, "with_defects": 137}, "at 600 K": {"pure": 129, "with_defects": 92.7}, "with boundaries that limit free paths to 20 nm, at 300 K": {"pure": 36.8, "with_defects": 29.5}, "with boundaries that limit free paths to 100 nm, at 300 K": {"pure": 103, "with_defects": 63.2}, "with boundaries that limit free paths to 1000 nm, at 300 K": {"pure": 227, "with_defects": 113}}, "below_which_half_of_the_heat_is_carried_by_relaxation_times_at_300_K": {"frequency_THz": {"pure": 5.4}, "free_path_nm": {"pure": 280}}, "mean_scattering_rates_of_phonons_at_300_K_per_ns": {"2 THz": {"by_the_defects": 0.29, "by_their_mass_alone": 0.046, "by_their_bonds_alone": 0.21, "in_the_pure_crystal": 3.2}, "3 THz": {"by_the_defects": 2.2, "by_their_mass_alone": 0.25, "by_their_bonds_alone": 1.3, "in_the_pure_crystal": 7.0}, "4 THz": {"by_the_defects": 13, "by_their_mass_alone": 0.88, "by_their_bonds_alone": 5.7, "in_the_pure_crystal": 13}, "6 THz": {"by_the_defects": 190, "by_their_mass_alone": 6.9, "by_their_bonds_alone": 110, "in_the_pure_crystal": 32}, "8 THz": {"by_the_defects": 96, "by_their_mass_alone": 21, "by_their_bonds_alone": 92, "in_the_pure_crystal": 63}, "12 THz": {"by_the_defects": 78, "by_their_mass_alone": 13, "by_their_bonds_alone": 68, "in_the_pure_crystal": 150}}}, "lowest_resonance": {"frequency_THz": 5.4}, "the_guest's_neighbours": [{"to": "3 Al", "distance_Å": 2.17, "stretching_constant_eV_per_Å2": 13.9}, {"to": "1 Al", "distance_Å": 2.21, "stretching_constant_eV_per_Å2": 11.6}], "N's_neighbours_in_the_pure_crystal": [{"to": "3 Al", "distance_Å": 1.89, "stretching_constant_eV_per_Å2": 9.0}, {"to": "1 Al", "distance_Å": 1.9, "stretching_constant_eV_per_Å2": 8.2}], "principal_stiffnesses_against_moving_that_atom_alone_eV_per_Å2": {"P": [22.6, 23.9, 23.9], "N in the pure crystal": [21.3, 22.4, 22.4]}}, "HSE06": {"mean_conductivity_at_300_K_W_per_m_K": {"pure": 334, "1e17 per cm³": 334, "1e18 per cm³": 328, "1e19 per cm³": 290, "1e20 per cm³": 179, "1e21 per cm³": 73.2}, "defects_per_cm3_that_lower_it_by": {"a tenth": 6.9e+18, "half": 1.2e+20}, "with_1e20_defects_per_cm3": {"fall_at_300_K_percent": 46, "added_thermal_resistivity_at_300_K_m_K_per_kW": 2.6, "conductivity_at_300_K_with_part_of_the_scattering_W_per_m_K": {"the change of mass alone": 284, "the change of the bonds alone": 203}, "other_conductivities_W_per_m_K": {"across c, at 300 K": {"pure": 342, "with_defects": 180}, "along c, at 300 K": {"pure": 320, "with_defects": 176}, "at 200 K": {"pure": 712, "with_defects": 279}, "at 400 K": {"pure": 216, "with_defects": 134}, "at 600 K": {"pure": 127, "with_defects": 91.2}, "with boundaries that limit free paths to 20 nm, at 300 K": {"pure": 36.8, "with_defects": 29.4}, "with boundaries that limit free paths to 100 nm, at 300 K": {"pure": 102, "with_defects": 62.5}, "with boundaries that limit free paths to 1000 nm, at 300 K": {"pure": 224, "with_defects": 111}}, "below_which_half_of_the_heat_is_carried_by_relaxation_times_at_300_K": {"frequency_THz": {"pure": 5.3}, "free_path_nm": {"pure": 280}}, "mean_scattering_rates_of_phonons_at_300_K_per_ns": {"2 THz": {"by_the_defects": 0.32, "by_their_mass_alone": 0.047, "by_their_bonds_alone": 0.23, "in_the_pure_crystal": 3.3}, "3 THz": {"by_the_defects": 2.4, "by_their_mass_alone": 0.25, "by_their_bonds_alone": 1.5, "in_the_pure_crystal": 7.1}, "4 THz": {"by_the_defects": 15, "by_their_mass_alone": 0.9, "by_their_bonds_alone": 6.4, "in_the_pure_crystal": 14}, "6 THz": {"by_the_defects": 190, "by_their_mass_alone": 7.1, "by_their_bonds_alone": 120, "in_the_pure_crystal": 32}, "8 THz": {"by_the_defects": 98, "by_their_mass_alone": 20, "by_their_bonds_alone": 94, "in_the_pure_crystal": 65}, "12 THz": {"by_the_defects": 78, "by_their_mass_alone": 12, "by_their_bonds_alone": 68, "in_the_pure_crystal": 150}}}, "lowest_resonance": {"frequency_THz": 5.4}, "the_guest's_neighbours": [{"to": "3 Al", "distance_Å": 2.16, "stretching_constant_eV_per_Å2": 14.5}, {"to": "1 Al", "distance_Å": 2.21, "stretching_constant_eV_per_Å2": 11.4}], "N's_neighbours_in_the_pure_crystal": [{"to": "3 Al", "distance_Å": 1.89, "stretching_constant_eV_per_Å2": 8.8}, {"to": "1 Al", "distance_Å": 1.9, "stretching_constant_eV_per_Å2": 7.9}], "principal_stiffnesses_against_moving_that_atom_alone_eV_per_Å2": {"P": [22.4, 23.4, 23.4], "N in the pure crystal": [21.2, 22.4, 22.4]}}, "PBEsol": {"mean_conductivity_at_300_K_W_per_m_K": {"pure": 308, "1e17 per cm³": 308, "1e18 per cm³": 302, "1e19 per cm³": 265, "1e20 per cm³": 159, "1e21 per cm³": 62.9}, "defects_per_cm3_that_lower_it_by": {"a tenth": 6.5e+18, "half": 1.1e+20}, "with_1e20_defects_per_cm3": {"fall_at_300_K_percent": 48, "added_thermal_resistivity_at_300_K_m_K_per_kW": 3.0, "conductivity_at_300_K_with_part_of_the_scattering_W_per_m_K": {"the change of mass alone": 261, "the change of the bonds alone": 179}, "other_conductivities_W_per_m_K": {"across c, at 300 K": {"pure": 314, "with_defects": 159}, "along c, at 300 K": {"pure": 297, "with_defects": 158}, "at 200 K": {"pure": 644, "with_defects": 239}, "at 400 K": {"pure": 201, "with_defects": 121}, "at 600 K": {"pure": 118, "with_defects": 83.2}, "with boundaries that limit free paths to 20 nm, at 300 K": {"pure": 35.5, "with_defects": 28.2}, "with boundaries that limit free paths to 100 nm, at 300 K": {"pure": 97.6, "with_defects": 59.0}, "with boundaries that limit free paths to 1000 nm, at 300 K": {"pure": 211, "with_defects": 102}}, "below_which_half_of_the_heat_is_carried_by_relaxation_times_at_300_K": {"frequency_THz": {"pure": 5.2}, "free_path_nm": {"pure": 260}}, "mean_scattering_rates_of_phonons_at_300_K_per_ns": {"2 THz": {"by_the_defects": 0.45, "by_their_mass_alone": 0.054, "by_their_bonds_alone": 0.32, "in_the_pure_crystal": 3.7}, "3 THz": {"by_the_defects": 3.7, "by_their_mass_alone": 0.3, "by_their_bonds_alone": 2.1, "in_the_pure_crystal": 7.8}, "4 THz": {"by_the_defects": 29, "by_their_mass_alone": 1.1, "by_their_bonds_alone": 10, "in_the_pure_crystal": 15}, "6 THz": {"by_the_defects": 150, "by_their_mass_alone": 9.8, "by_their_bonds_alone": 140, "in_the_pure_crystal": 36}, "8 THz": {"by_the_defects": 100, "by_their_mass_alone": 17, "by_their_bonds_alone": 95, "in_the_pure_crystal": 70}, "12 THz": {"by_the_defects": 71, "by_their_mass_alone": 13, "by_their_bonds_alone": 62, "in_the_pure_crystal": 180}}}, "lowest_resonance": {"frequency_THz": 5.0}, "the_guest's_neighbours": [{"to": "3 Al", "distance_Å": 2.17, "stretching_constant_eV_per_Å2": 13.9}, {"to": "1 Al", "distance_Å": 2.22, "stretching_constant_eV_per_Å2": 10.9}], "N's_neighbours_in_the_pure_crystal": [{"to": "3 Al", "distance_Å": 1.89, "stretching_constant_eV_per_Å2": 8.8}, {"to": "1 Al", "distance_Å": 1.9, "stretching_constant_eV_per_Å2": 7.9}], "principal_stiffnesses_against_moving_that_atom_alone_eV_per_Å2": {"P": [20.8, 21.9, 21.9], "N in the pure crystal": [19.9, 21.1, 21.1]}}}, "agreement": "At 300 K, 1e20 of these defects per cm³ lower the mean conductivity by 46% in r²SCAN, 46% in HSE06 and 48% in PBEsol. So the methods roughly agree on the added resistivity, whose largest value is 1.21 times the smallest. Beside that of the N that it replaces, the guest's mean stiffness is 7% higher in r²SCAN, 5% higher in HSE06 and 4% higher in PBEsol. In every method the change of the bonds alone scatters more than that of mass. The lowest resonance is at 5.4 THz in r²SCAN, 5.4 THz in HSE06 and 5.0 THz in PBEsol.", "structure": {"host": {"cell_in_Å": {"r²SCAN": {"a": 3.105, "c": 4.976}, "HSE06": {"a": 3.104, "c": 4.975}, "PBEsol": {"a": 3.113, "c": 4.982}}, "sites_in_r²SCAN": [["Al", "2b", 0.3333, 0.6667, 0.0017], ["N", "2b", 0.3333, 0.6667, 0.3833]], "starting_structure": "a measured one from the Crystallography Open Database"}, "the_guest's_place_in_r²SCAN_as_fractions_of_the_cell": [0.333, 0.667, 0.376], "nearby_atoms_in_r²SCAN_in_Å_from_the_guest_with_x_along_a_and_y_in_the_plane_of_a_and_b": [["P", 0.0, 0.0, 0.0], ["Al", 1.78, -1.02, 0.73], ["Al", 0.0, 2.05, 0.73], ["Al", -1.77, -1.02, 0.73], ["Al", 0.0, 0.0, -2.21], ["Al", 0.0, 0.0, 3.06], ["N", 1.6, -0.92, -2.55], ["N", 0.0, 1.85, -2.55], ["N", -1.6, -0.92, -2.55], ["N", -1.58, 2.76, 0.03], ["N", 1.6, -2.75, 0.03], ["N", 3.18, -0.01, 0.03], ["N", 1.58, 2.76, 0.03], ["N", -3.18, -0.01, 0.03], ["N", -1.6, -2.75, 0.03], ["N", 1.6, -0.92, 2.6], ["N", 0.0, 1.85, 2.6], ["N", -1.6, -0.92, 2.6]]}, "notes": {"on all the methods": ["These values are for this defect alone, spread at random, with no clusters or precipitates. The higher concentrations may be far more than the crystal can dissolve.", "Spin–orbit coupling is left out.", "In r²SCAN, the added resistivity at 1e20 per cm³ changes by 1.8% without the finest mesh of wavevectors, by relaxation times, and by 6.9% if the second neighbours' own force constants come from the strain alone.", "The pure crystal's own force constants and scattering rates were calculated once beforehand, in 203 core-hours, which the runs below leave out."]}, "run_times": ["r²SCAN relaxation in VASP, 2 runs (72 to 192 atoms): 445 to 613 s each on 32 vCPUs (AMD EPYC, Intel Xeon).", "r²SCAN relaxation in VASP (72 atoms): 66 s on 16 vCPUs (AMD EPYC).", "r²SCAN force constants in VASP (72 atoms): 1,605 s on 16 vCPUs (AMD EPYC).", "the change in the force constants, and the supercell's stability, 4 runs: 2 s each on 4 vCPUs (AMD EPYC).", "r²SCAN force constants in VASP, 2 runs (192 atoms): 813 to 1,468 s each on 32 vCPUs (AMD EPYC, Intel Xeon).", "the T-matrix, and the Boltzmann equation in phono3py, 3 runs: 180 to 257 s each on 16 vCPUs (Intel Xeon).", "the scattering's phase shifts, for any resonances, 3 runs: 66 to 91 s each on 16 vCPUs (AMD EPYC, Intel Xeon).", "HSE06 relaxation in VASP (72 atoms): 168 s on 16 vCPUs (Intel Xeon).", "HSE06 force constants in VASP (72 atoms): 1,686 s on 16 vCPUs (AMD EPYC).", "PBEsol relaxation in VASP (72 atoms): 66 s on 16 vCPUs (AMD EPYC).", "PBEsol force constants in VASP (72 atoms): 238 s on 16 vCPUs (Intel Xeon)."]}